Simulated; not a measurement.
{"material": "perovskite SrZrO₃ with 1 N for O and 1 F for O in 8 formula units, in the lowest arrangement found, stress-free", "wanted": "its permittivity, soft modes and gap, as a capacitor's dielectric", "series": ["perovskite SrMO₃ with 1 N for O and 1 F for O in 8 formula units, in the lowest arrangement found, stress-free: M changes", "perovskite AZrO₃ with 1 N for O and 1 F for O in 8 formula units, in the lowest arrangement found, stress-free: A changes"], "method": "Plane-wave PAW DFT in VASP 6.6.1 (a patched build, r10), at 0 K and without spin, in a neutral periodic cell, Sr₈Zr₈O₂₂NF. It has a cutoff of 600 eV, mostly the GW potentials, a correction for Pulay stress, and 8 k-points, moved a quarter of a step off Γ. The learned potential PET-MAD relaxed all 7 distinct arrangements of the added and missing atoms. It then searched for distortions from 188 shaken starts, and PBEsol relaxed its lowest 2 minima and went on from the lowest. The arrangements had two searches, of which the second and longer favoured symmetric ones, and replaced the first only if PBEsol put it 3 meV per formula unit lower. Each functional relaxed the atoms and the lattice itself, and went on downhill wherever a vibration at Γ was unstable, alone or with a strain, whose stiffness was taken from the learned potential. So only distortions with this cell's period were tried. Force constants are by central differences: along all 117 directions in PBEsol, and along the soft and polar ones (22 in r²SCAN+rVV10 and 21 in the LDA) in the others, with PBEsol's between the rest. Optical permittivities and Born charges are by perturbation theory, which VASP doesn't have for meta-GGAs. So each permittivity that is labelled r²SCAN+rVV10 has that functional's structure and forces, but PBEsol's optical part and Born charges on that structure. For fields of 1 MV/cm, the atoms are relaxed at fixed strain under the field's forces on their zero-field Born charges, with the symmetry that the field leaves. Gaps are on a finer mesh through Γ. A hybrid's is for the r²SCAN+rVV10 structure, as PBEsol's gap there plus the hybrid's change from it on a coarse mesh. The dielectric-dependent hybrid is PBE0 with its share of exact exchange set to 1 over PBEsol's mean optical permittivity there.", "definitions": "Permittivities are relative and at fixed strain, for one domain with classical ions at 0 K, and have no part from moving walls, hopping defects or carriers. a, b and c are the conventional axes of the ideal perovskite structure, as this cell deforms them. Where it shears them, values along a, b and c are along the three perpendicular directions that lie nearest to them. A mean is a third of the trace. A numerical range is for every force constant being 0.1 eV/Å² stiffer or softer, and a permittivity is given as over a value where a direction that carries a dipole is too flat to resolve. The permittivity between two fields is the change in electric displacement over the change in field, each applied to the relaxed cell. An axis's soft mode is the lowest transverse vibration that gives at least a tenth of the ions' permittivity along it, or else the one that gives most. Where several give about a tenth, a slight change in the forces can change which that is. A negative frequency is an imaginary one. A polar distortion is one that allows a polarisation which the ions on their ideal sites wouldn't, and may be only a dopant's off-centring. Shifts are from the nearest ideal sites, less the anions' mean shift. Their polarisation has no part from the electrons, and includes that of the atoms that move around a dopant or vacancy, which isn't ferroelectricity. Space groups hold within 0.012 Å, and coordinations are Hoppe's effective ones. A cell's framework is the bonds of the cations on Zr's sites, up to 1.3 times each one's mean length. The cell counts as its phase while it keeps most of the ideal framework's bonds, gains few others, and keeps roughly its shape, so it may be tilted, distorted, or rebuilt around a dopant.", "known_errors": ["Against measurements, where the first method is judged by marks that were set beforehand. In these checks alone, a cell with any polar distortion counts as having a 1/ε of 0, since none of the measured crystals is ferroelectric.", "1/ε of zirconates, hafnates, scandates and like perovskites at room temperature, in r²SCAN+rVV10, PBEsol and the LDA: 22 values are off by a mean 10%, 13% and 11%, or with signs −2.5%, −8% and −2.3% (mark 20%). That passes.", "1/ε between undoped oxides or their axes, in r²SCAN+rVV10, PBEsol and the LDA: 20 changes are off by 23%, 24% and 26% of their mean size (mark 50%); the sign is right in 20, 20 and 20 of 20 (mark 80%). That passes. Scored again afterwards, with each polar cell's own permittivity: 20 changes are off by 24%, 26% and 26% of their mean size; the sign is right in 20, 19 and 20 of 20.", "1/ε with doping or alloying, in rutile, perovskites and MgO, where Al in rutile has only a sign, in r²SCAN+rVV10, PBEsol and the LDA: 7 changes are off by 132%, 122% and 136% of their mean size (mark 50%); the sign is right in 8, 5 and 7 of 10 (mark 80%). That misses. Scored again afterwards, with each polar cell's own permittivity: 7 changes are off by 62%, 72% and 63% of their mean size; the sign is right in 8, 6 and 7 of 10.", "The permittivity in a field has no check against measurements for such oxides.", "Undoped oxides' soft modes at room temperature, in r²SCAN+rVV10, PBEsol and the LDA: 11 values are off by a mean 17%, 27% and 15%, or with signs −14%, −27% and −9% (mark 15%). That misses.", "Undoped oxides' lattice constants at room temperature, in r²SCAN+rVV10, PBEsol and the LDA: 12 values are off by a mean 0.2%, 0.3% and 1.2%, or with signs −0.2%, −0.3% and −1.2% (mark 0.5%). That passes.", "Undoped oxides' optical permittivity, which for the first method is PBEsol's on its structure, in r²SCAN+rVV10, PBEsol and the LDA: 7 values are off by a mean 15%, 16% and 15%, or with signs 15%, 16% and 15% (mark 10%). That misses.", "Undoped oxides' gaps, mostly optical ones, in HSE06, the dielectric-dependent hybrid, r²SCAN+rVV10, PBEsol and the LDA: 18 values are off by a mean 8%, 6%, 29%, 42% and 40%, or with signs −2.6%, 3.0%, −29%, −42% and −40% (mark 10%); 11 changes are off by 38%, 20%, 38%, 48% and 43% of their mean size (mark 50%); the sign is right in 10, 11, 10, 9 and 10 of 11 (mark 80%). That passes.", "A ferroelectric cell's permittivity is that of one frozen domain. So a dopant or strain that makes it more polar can lower it here, and yet raise it at room temperature, by bringing the Curie point nearer. No such permittivity has a check against measurements.", "A finer k-mesh moved a soft mode's force constant by up to 0.1 eV/Å² in rutile, anatase and SrTiO₃, which is about 3% of a permittivity of 100, and 30% of one of 1,000. Equivalent axes can differ by as much. Four cases were repeated whole on finer meshes, which moved their gaps by under 1%.", "In the first 63 repeats in Quantum ESPRESSO, with other potentials, PBEsol's 1/ε differed by a median 3%. Soft crystals differed more: KTaO₃'s permittivity was about 330 here and 2,500 there, and BaO's 109 and 75.", "A doped cell is one arrangement, and not an average over them. So the arrangement, and the cell's shape, can decide the sign of a change, and of a trend with the share.", "The learned potential slightly favours polar forms. Of the first 135 cells that were searched again from another seed, two ended lower, by 1 and 4 meV per formula unit. "], "doubts": ["Some of these results are doubtful; see the notes after them."], "static_permittivity_along_a_b_c": {"r²SCAN+rVV10": [32.9, 31.5, 32.9]}, "mean_static_permittivity": {"r²SCAN+rVV10": 32.4}, "principal_static_permittivities": {"r²SCAN+rVV10": [30.1, 32.9, 34.3]}, "its_share_of_the_ions'_permittivity": {"r²SCAN+rVV10": [0.13, 0.18, 0.18]}, "gap_eV": {"r²SCAN+rVV10": 3.71, "HSE06": 4.63, "dielectric-dependent hybrid": 5.08}, "dielectric-dependent_hybrid's_share_of_exact_exchange": 0.214, "space_group": {"r²SCAN+rVV10": "P1, with a polar distortion", "PBEsol": "P1, with a polar distortion", "LDA": "P1, with a polar distortion"}, "a_b_c_A": {"r²SCAN+rVV10": [4.137, 4.097, 4.091]}, "angles_deg": {"r²SCAN+rVV10": [90.0, 90.1, 90.4]}, "volume_per_formula_unit_A3": {"r²SCAN+rVV10": 69.33}, "mean_polar_shift_of_Zr_along_a_b_c_A": {"r²SCAN+rVV10": [-0.001, 0.008, 0.01]}, "polarisation_of_the_ions'_shifts_by_formal_charges_uC_per_cm2": {"r²SCAN+rVV10": 1.5}, "mean_angle_at_the_anions_that_join_octahedra_deg": {"r²SCAN+rVV10": 155.3}, "what_explains_them_in_r²SCAN+rVV10": {"by_element": {"Sr": {"mean_bond_A": 2.673, "shortest_bond_A": 2.481, "coordination": 7.8, "largest_shift_A": 0.23}, "Zr": {"mean_bond_A": 2.098, "shortest_bond_A": 1.979, "coordination": 5.9, "largest_shift_A": 0.15}, "O": {"largest_shift_A": 0.53}, "N": {"largest_shift_A": 0.49}, "F": {"largest_shift_A": 0.52}}, "framework's_bonds": {"ideal": 48, "lost": 0, "new": 0}, "valence_edge": {"over_the_mean_potential_at_the_oxygen_cores_eV": 122.05, "elements'_shares": {"N": 0.48, "O": 0.38, "Zr": 0.07, "Sr": 0.06}}, "conduction_edge": {"over_the_mean_potential_at_the_oxygen_cores_eV": 125.77, "elements'_shares": {"Zr": 0.85, "Sr": 0.08, "O": 0.06}}}, "changes": {"from": "perovskite SrZrO₃, stress-free", "1000 over the mean static permittivity": {"r²SCAN+rVV10": 1.7, "methods_agree_on_the_sign": "yes"}, "the permittivity between fields of ±1 MV/cm along the most polarisable axis": {"r²SCAN+rVV10": -3.1, "methods_agree_on_the_sign": "yes"}, "the gap, in eV": {"r²SCAN+rVV10": -0.59, "HSE06": -0.72, "dielectric-dependent hybrid": -0.69, "methods_agree_on_the_sign": "yes"}}, "r²SCAN+rVV10_structure": {"cell_A": [[8.274, -0.031, -0.005], [-0.031, 8.194, 0.0], [-0.005, 0.0, 8.181]], "fractional_positions": {"Sr": "0.0171 0.9874 0.9979; 0.9808 0.0179 0.5064; 0.0120 0.4844 0.0011; 0.9886 0.5153 0.5024; 0.5130 0.9820 0.9987; 0.4884 0.0200 0.4998; 0.5187 0.4836 0.9962; 0.4797 0.5090 0.5011", "Zr": "0.2508 0.2490 0.2500; 0.2495 0.2502 0.7507; 0.2333 0.7539 0.2561; 0.2521 0.7496 0.7500; 0.7482 0.2497 0.2489; 0.7499 0.2503 0.7500; 0.7668 0.7538 0.2525; 0.7488 0.7495 0.7482", "O": "0.2755 0.2973 0.0001; 0.9994 0.2151 0.2128; 0.2966 0.9997 0.2124; 0.2233 0.2041 0.5006; 0.9997 0.2156 0.7867; 0.2846 0.0003 0.7888; 0.2124 0.7207 0.0005; 0.2206 0.4998 0.2921; 0.3096 0.7754 0.5000; 0.0007 0.7838 0.7130; 0.2148 0.4998 0.7097; 0.7041 0.2200 0.9984; 0.4996 0.2877 0.2868; 0.7015 0.9992 0.2843; 0.7932 0.2780 0.4991; 0.4998 0.2864 0.7153; 0.7161 0.0002 0.7087; 0.7724 0.7979 0.9991; 0.7772 0.4998 0.2058; 0.7139 0.7020 0.4990; 0.5008 0.7137 0.7912; 0.7867 0.4998 0.7893", "N": "0.0000 0.7906 0.2936", "F": "0.4994 0.7073 0.2027"}}, "notes_on_the_results": {"doubts": ["In r²SCAN+rVV10, PBEsol and the LDA the cell is polar, so its permittivity may be a frozen ferroelectric's, and far from that at room temperature."]}, "run_times": ["a search with the learned potential PET-MAD (40 atoms): 222 s on 16 vCPUs (AMD EPYC).", "a search with the learned potential PET-MAD (40 atoms): 250 s on 32 vCPUs (Intel Xeon).", "PBEsol relaxation in VASP, 3 runs (40 atoms): 189 to 430 s each on 32 vCPUs (AMD EPYC, Intel Xeon).", "PBEsol forces on displaced atoms in VASP, 13 runs (40 atoms): 1,487 to 3,068 s each on 32 vCPUs (AMD EPYC, Intel Xeon).", "r²SCAN+rVV10 relaxation in VASP (40 atoms): 1,503 s on 32 vCPUs (Intel Xeon).", "PBEsol permittivity and Born charges by perturbation theory in VASP, 2 runs (40 atoms): 1,115 to 1,551 s each on 32 vCPUs (AMD EPYC).", "r²SCAN+rVV10 forces on displaced atoms in VASP, 11 runs (40 atoms): 605 to 1,762 s each on 32 vCPUs (AMD EPYC, Intel Xeon).", "r²SCAN+rVV10 relaxation under constant forces in VASP, 2 runs (40 atoms): 819 to 1,554 s each on 32 vCPUs (Intel Xeon).", "r²SCAN+rVV10 levels on a fine mesh in VASP (40 atoms): 990 s on 32 vCPUs (AMD EPYC).", "PBEsol relaxation under constant forces in VASP, 2 runs (40 atoms): 252 to 398 s each on 32 vCPUs (AMD EPYC).", "PBEsol levels on a fine mesh in VASP, 2 runs (40 atoms): 415 to 592 s each on 32 vCPUs (AMD EPYC, Intel Xeon).", "LDA relaxation in VASP (40 atoms): 555 s on 32 vCPUs (AMD EPYC).", "LDA forces on displaced atoms in VASP, 4 runs (40 atoms): 323 to 1,642 s each on 32 vCPUs (AMD EPYC, Intel Xeon).", "LDA permittivity and Born charges by perturbation theory in VASP (40 atoms): 1,513 s on 32 vCPUs (Intel Xeon).", "LDA relaxation under constant forces in VASP, 2 runs (40 atoms): 300 to 524 s each on 32 vCPUs (Intel Xeon).", "LDA levels on a fine mesh in VASP (40 atoms): 596 s on 32 vCPUs (Intel Xeon).", "HSE06 single point in VASP (40 atoms): 922 s on 32 vCPUs (Intel Xeon).", "dielectric-dependent hybrid single point in VASP (40 atoms): 1,265 s on 32 vCPUs (AMD EPYC)."]}